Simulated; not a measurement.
{"formula": "NbCr2", "space_group": "Fd-3m", "property": "relaxed structure and ground state", "method": {"name": "HSEsol", "program": "dft", "in_general": "The crystal is relaxed with density functional theory in a plane-wave PAW code, using HSEsol, a hybrid of PBEsol with a quarter of exact exchange at short range, with spin. DFT starts from a learned potential's guess (PET-MAD or PET-OMat) where that lies near the starting structure, and from the starting structure too where the guess goes far. A few collinear magnetic orders are tried wherever a moment survives, and the relaxation keeps the starting symmetry unless such an order lowers it. All this is at 0 K, for perfectly ordered crystals, without zero-point energy, spin–orbit coupling, a Hubbard U or long-range dispersion forces. Here r²SCAN relaxes each crystal first and searches its magnetic orders. HSEsol then relaxes it again on a coarser k-mesh, and its energy is corrected to the usual mesh by the change that r²SCAN shows between the two. In HSE06, where we tested it, that leaves an error of about 2 meV per atom in an insulator, and up to 20 in a metal. Where both functionals give a crystal no moments and a gap of over 0.15 eV, and r²SCAN shows that the coarser mesh displaces its structure, that is corrected in the same way.", "caveats": ["HSEsol keeps HSE06's screening length, which HSE06's authors chose partly by its agreement with 13 solids' measured band gaps."]}, "notes": ["HSEsol began from r²SCAN's result, and ran on a coarser k-mesh. Its energy is corrected to the usual mesh by the change that r²SCAN shows between the two, which in a metal leaves it uncertain by 5 to 20 meV per atom."], "structure": {"origin_choice": 2, "cell": {"a": 6.822}, "sites": [["Nb", "8a", 0.125, 0.125, 0.125], ["Cr", "16d", 0.5, 0.5, 0.5]], "relaxed_in": "HSEsol", "starting_structure": "a measured one from the Crystallography Open Database", "before_relaxation": {"space_group": "Fd-3m", "origin_choice": 2, "cell": {"a": 6.974}, "sites": [["Nb", "8a", 0.125, 0.125, 0.125], ["Cr", "16d", 0.5, 0.5, 0.5]]}}, "values": {"volume_Å3_per_atom": 13.23, "density_g_per_cm3": 8.24, "formation_energy_eV_per_atom": 0.58, "band_gap_eV": 0.0, "magnetic_order": "ferromagnetic", "net_spin_moment_μB_per_formula_unit": 0.16, "largest_atomic_spin_moment_μB": 0.08}, "measured": ["Measured at an unlisted temperature: a = 6.974 Å (Izvestiya Akademii Nauk SSSR, Neorganicheskie Materialy 1, 2205, 1965; COD 1524739). The relaxed volume is 6.4% smaller."], "notes_on_the_results": {"notes": ["Relaxed NbCr₂: space group Fd-3m, 6 atoms in the primitive cell, 13.23 Å³ per atom, 8.24 g/cm³", "Neighbours: Nb has 12 Cr at 2.83 Å and 4 Nb at 2.95 Å. Cr has 6 Cr at 2.41 Å and 6 Nb at 2.83 Å [icosahedron].", "Formation energy: 0.580 eV per atom, from bcc Nb (space group Im-3m) and antiferromagnetic bcc Cr (space group Im-3m).", "Magnetism: ferromagnetic, with a net moment of 0.16 μB per formula unit (μ₀M = 0.047 T). The moments within atomic spheres, whose radii are about 0.4 of each atom's shortest bond and so grow with it, are Cr 0.08 μB. r²SCAN gives smaller moments or none. These came from a start with parallel high spins in HSEsol. Opposed spins of that size weren't tried, so they may lie lower.", "r²SCAN had relaxed the crystal to 13.77 Å³ per atom.", "Band gap (HSEsol): none, so it is a metal."]}, "run_times": {"this_calculation": ["r²SCAN single point, 25 runs: from 2 s (6 atoms, 432 k-points, light settings) to 70 s (12 atoms, 216 k-points, spin-polarised, light settings) on 4 vCPUs, summing to 9.8 min.", "r²SCAN relaxation (6 atoms, 8×8×8 k-mesh, 4 steps): 9 s on 4 vCPUs (AMD EPYC).", "r²SCAN relaxation, 4 runs (12 atoms, spin-polarised): from 43 s (242 k-points, 8 steps) to 91 s (192 k-points, 10 steps) on 16 vCPUs (AMD EPYC), summing to 4.6 min.", "HSEsol single point, 3 runs (6 atoms, 5×5×5 k-mesh): from 27 s to 89 s (both of those: spin-polarised) on 16 vCPUs, summing to 2.7 min.", "HSEsol relaxation, 2 runs (6 atoms, 5×5×5 k-mesh, 5 steps): 38 s and 1.7 min (spin-polarised) on 16 vCPUs (AMD EPYC).", "Together these used 3.2 vCPU-hours."]}}